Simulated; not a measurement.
{"formula": "SrRuIrSn2", "space_group": "P4/nmm", "property": "Mössbauer parameters", "of": {"nucleus": "99Ru"}, "method": {"name": "r²SCAN", "program": "dft", "known_error": "In our tests its isomer shifts missed 11 measured ones by 0.06 mm/s on average, of a range of 1.9."}, "notes": ["The parameters are for atoms at rest. Velocities are for the γ ray of 89.4 keV. The coupling is eQVzz, for the excited level's tabulated quadrupole moment Q of +231 mb (Stone, IAEA, INDC(NDS)-0833, 2021).", "The isomer shift is against Ru metal, from the density at the nucleus by a straight line that is fitted to the measured shifts of 11 sites. Four of those are complex ions, which we calculated in salts of our own choice. We haven't compared this nucleus's calculated couplings with measured ones.", "Spin–orbit coupling is left out, which can move the gradients at and beside Ir and Sn. In our tests it moved some heavy elements' by next to nothing, and Bi's in Bi₂Se₃ by over half."], "values": {"sites": {"Ru": {"isomer_shift_mm_per_s": -0.58, "quadrupole_coupling_mm_per_s": 0.44, "Vzz_1e21_V_per_m2": 5.67, "asymmetry": 0, "Vzz_axis": "along c"}}}, "structure": {"origin_choice": 2, "cell": {"a": 4.612, "c": 10.537}, "sites": [["Sr", "2c", 0.25, 0.25, 0.2354], ["Ru", "2a", 0.75, 0.25, 0], ["Ir", "2c", 0.25, 0.25, 0.6265], ["Sn", "2b", 0.75, 0.25, 0.5], ["Sn", "2c", 0.25, 0.25, 0.8802]], "relaxed_in": "r²SCAN", "starting_structure": "a calculated one from the Open Quantum Materials Database"}, "ground_state": {"method": "r²SCAN", "program": "dft", "energy_above_hull_meV_per_atom": 92, "magnetic_order": "none"}, "notes_on_the_results": {"notes": ["By Löwdin's projections, Ru's d orbitals hold 7.63 electrons, and dxy + dx²−y² − (dxz + dyz)/2 − dz² is −0.24, with z along the axis of Vzz. These counts move charge from anions to cations, so they compare only between sites with like neighbours, and to about 0.03 electron. A positive imbalance makes Vzz more positive, but uneven p orbitals, which aren't counted, often outweigh it."]}, "run_times": {"this_property": ["r²SCAN single point with electric field gradients (10 atoms, 1,800 k-points): 27 s on 16 vCPUs (Intel Xeon).", "r²SCAN single point with electric field gradients (10 atoms, 784 k-points): 49 s on 4 vCPUs (Intel Xeon).", "r²SCAN single point (10 atoms, 384 k-points): 39 s on 4 vCPUs (Intel Xeon).", "Together these used 13 vCPU-minutes."]}}